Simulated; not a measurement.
{"material": "amorphous SiO₂/largely crystalline HfO₂ with an oxide layer of 50% Ga and 50% Zr", "family": "dipole layers between amorphous silica and largely crystalline hafnia", "design": {"dopant": "Zr", "codopant": "Ga", "share": 50}, "added_cations_1e14_per_cm2": {"Ga": 3.63, "Zr": 3.63}, "method": "Learned potentials made this structure. NEP89 quenched the two films, and PET-MAD relaxed them, and then, with every mass set to 25 u, melted the middle of the stack at 5000 K, held it at 3200 K for 4.5 ps, cooled it to 1400 K in 9 ps and then to 100 K, and relaxed it. r²SCAN at 500 eV (PAW, Γ point, dipole correction) then relaxed it for up to 12 steps, towards 0.12 eV/Å. Atoms tagged 0 stayed where the potentials put them, and those tagged 2 moved as one body. The undoped stacks' and crystalline oxides' values were calculated beforehand in the DFT code, with the same PAW files. A threshold shift is the vacuum step of a blank, which is the same stack with a layer of HfO₂, less this stack's.", "check_against_measurements": "This method missed its check: for six elements, differences between mean shifts were 0.32 V off, where 0.25 was allowed and predicting no change gives 0.44. That supports a large change's direction, and not its size. The other quantities are unchecked. No measured shift was compared for Ga. No measured shift was compared for Zr.", "limits": "There is no silicon channel, gate metal or fixed charge, and the layer was put at the interface by hand. The potentials have no explicit long-range electrostatics. PET-MAD's energies favour large dipoles more than r²SCAN's do, so it probably exaggerates differences between layers. The slab's free faces can set its gap. The melt's height is fixed by an assumed volume for each oxide, which the added thickness mostly repeats.", "note": "This is one small glass. Its step scatters from glass to glass by 0.6 to 1.2 V, depending on the layer, so only the mean of many is a prediction. A state's shares are as the DFT code divides it among the atoms, and another division would give other shares.", "zero_of_the_shifts": "The blank only adds HfO₂ to HfO₂, which should shift nothing, yet its vacuum step lies 0.26 ± 0.05 V from that of the stack with no layer, for an unknown cause. So the zero of these shifts is unsure by about that much, and those from the blank were mostly more negative than the measured ones.", "threshold_shift_of_all_cells_V": {"mean": 0.006, "standard_error": 0.062, "cells": 125, "mean_from_the_stack_with_no_layer": 0.278}, "r2SCAN": {"vacuum_step_hafnia_less_silica_eV": -0.808, "slab_gap_eV": 4.191, "highest_filled_state_shares": {"O": 0.95, "Si": 0.0, "Hf": 0.05, "Zr": 0.0, "Ga": 0.0}, "lowest_empty_state_shares": {"O": 0.38, "Si": 0.01, "Hf": 0.3, "Zr": 0.26, "Ga": 0.05}, "threshold_shift_V": -1.046, "largest_force_left_eV_per_angstrom": 0.132, "dopants": {"Ga": {"effective_coordination_number": 4.15, "oxygen_bond_angstrom": 1.862, "share_of_its_oxygens_on_Si": 0.44, "share_of_its_oxygens_on_Hf": 0.44}, "Zr": {"effective_coordination_number": 5.18, "oxygen_bond_angstrom": 2.081, "share_of_its_oxygens_on_Si": 0.33, "share_of_its_oxygens_on_Hf": 0.62}}, "Si_O_Si_bridges": 41, "oxygens_on_one_Si": 14, "O_O_bonds": 0}, "structure_from_the_learned_potentials": {"cell_angstrom": [10.5, 10.5, 29.0], "elements": "O O O O O O O O O O Si O O Si O Si O Si Si Si O O Si O Si Si O O O O O O O O O Si Si Si Si O O O O Si Si Si Si O O O O O O Si O Si Si Si O Si Si O O O Si O O O O O O O Hf O O Hf O O O Hf Hf O Hf O Hf Hf Hf Hf O Hf O O Hf O O O Hf Hf Hf O O O O O O O O O O O O Hf Hf O Hf Hf O O O Hf O O Hf O O O O O Hf O O O O O O Hf O O Hf O O O O Hf O O O Zr Ga O O O O O Zr O O O Ga O Ga O Zr Ga O Zr", "tags": "0000001010011001100101110011100000010111111100110101001010111010101111111112112222111122112121221122222111122212112212111111212121221221221122221111111111111111111111", "positions_angstrom": [[5.554, 1.892, 6.345], [6.562, 4.452, 5.837], [10.26, 9.547, 7.782], [0.335, 1.472, 8.901], [4.855, 10.169, 7.71], [3.696, 0.195, 5.369], [9.114, 5.649, 12.144], [0.95, 10.071, 5.456], [1.173, 8.215, 12.476], [6.982, 8.707, 7.81], [5.445, 3.518, 6.639], [6.661, 4.054, 18.347], [5.84, 9.62, 9.999], [2.313, 3.588, 6.273], [0.058, 5.784, 8.048], [3.577, 7.114, 9.748], [10.13, 3.051, 12.336], [0.138, 5.9, 6.434], [1.889, 1.726, 8.505], [6.755, 3.187, 11.396], [4.656, 7.613, 8.615], [2.804, 8.408, 10.316], [10.434, 5.435, 17.916], [7.642, 3.76, 10.119], [2.177, 0.62, 5.829], [10.296, 10.442, 9.111], [0.985, 5.047, 13.154], [1.69, 0.826, 12.217], [0.516, 4.732, 10.507], [8.821, 9.131, 5.752], [3.919, 3.954, 6.181], [5.776, 3.847, 8.229], [0.394, 7.495, 6.084], [2.238, 0.575, 7.437], [6.264, 9.827, 5.569], [5.78, 0.26, 11.138], [7.304, 8.705, 6.197], [3.071, 1.38, 11.57], [0.882, 5.901, 9.442], [8.633, 0.017, 15.528], [8.86, 10.433, 9.968], [6.333, 5.946, 9.901], [2.976, 9.232, 14.034], [1.652, 8.307, 14.043], [7.601, 5.665, 6.279], [6.919, 4.729, 9.033], [8.484, 9.82, 11.456], [4.25, 0.244, 11.644], [7.612, 5.646, 7.902], [2.497, 6.051, 9.133], [9.173, 5.46, 5.833], [5.108, 3.268, 15.982], [2.057, 3.175, 7.82], [10.387, 9.056, 6.24], [0.752, 9.818, 10.254], [5.102, 0.3, 6.225], [5.636, 5.823, 11.335], [5.566, 8.991, 8.575], [0.436, 7.276, 10.159], [1.288, 8.444, 10.877], [10.421, 4.632, 12.038], [7.103, 7.134, 5.742], [6.131, 1.81, 10.821], [1.957, 2.213, 5.406], [8.201, 6.962, 12.401], [1.336, 4.87, 5.923], [8.564, 8.191, 11.405], [6.601, 6.605, 12.367], [7.509, 3.199, 12.815], [0.446, 9.123, 14.846], [2.76, 1.725, 9.959], [7.022, 10.255, 12.044], [4.838, 3.117, 18.226], [8.44, 9.835, 19.588], [6.591, 9.424, 17.838], [1.337, 7.286, 22.099], [6.277, 9.275, 14.868], [8.353, 1.877, 19.8], [8.337, 5.92, 23.575], [10.087, 4.621, 23.204], [4.84, 2.037, 22.102], [4.84, 5.917, 23.571], [8.263, 2.882, 17.986], [8.461, 7.92, 16.343], [10.227, 0.569, 19.518], [6.838, 3.51, 14.675], [6.585, 9.869, 23.201], [6.59, 4.624, 23.202], [4.727, 7.812, 16.201], [6.571, 0.316, 19.479], [6.586, 8.397, 21.809], [4.863, 7.045, 19.886], [1.336, 2.035, 22.103], [9.051, 4.689, 18.202], [1.336, 8.726, 23.624], [8.335, 0.668, 23.578], [6.454, 5.724, 19.52], [8.352, 8.226, 18.346], [10.085, 9.871, 23.202], [3.088, 3.146, 21.817], [10.087, 3.147, 21.816], [8.334, 8.726, 23.621], [4.841, 3.477, 23.628], [3.009, 7.019, 18.044], [4.836, 9.783, 19.688], [1.551, 7.121, 20.04], [7.992, 2.587, 15.965], [4.834, 0.668, 23.574], [10.087, 8.396, 21.812], [3.087, 8.398, 21.812], [0.704, 1.468, 15.17], [8.337, 7.285, 22.096], [1.428, 8.317, 18.467], [4.72, 4.541, 19.748], [4.836, 7.285, 22.097], [3.088, 4.621, 23.204], [1.365, 1.801, 19.926], [1.338, 5.916, 23.572], [3.037, 9.522, 17.968], [2.94, 5.631, 19.476], [4.424, 0.442, 15.828], [10.187, 1.874, 17.75], [4.716, 8.284, 18.233], [6.683, 5.439, 15.012], [8.338, 3.478, 23.628], [1.079, 4.703, 18.849], [10.084, 5.868, 21.616], [6.511, 1.505, 17.781], [8.337, 2.034, 22.103], [4.849, 1.801, 19.86], [1.336, 3.475, 23.631], [3.08, 0.619, 21.617], [1.933, 6.945, 14.864], [3.087, 5.87, 21.617], [10.083, 0.619, 21.618], [3.066, 0.491, 19.471], [4.837, 8.725, 23.625], [6.584, 0.619, 21.617], [6.62, 0.556, 15.826], [8.056, 7.032, 19.909], [1.334, 0.666, 23.576], [6.589, 5.869, 21.614], [6.59, 3.148, 21.814], [3.086, 9.872, 23.202], [1.328, 9.795, 19.838], [10.275, 7.045, 18.036], [5.962, 1.669, 14.283], [6.668, 7.26, 15.669], [4.371, 9.234, 15.104], [4.199, 6.49, 11.126], [5.517, 4.247, 11.684], [10.343, 9.714, 17.76], [0.47, 4.891, 16.44], [6.542, 6.889, 17.81], [3.904, 2.146, 14.785], [8.304, 7.533, 13.921], [3.255, 4.327, 17.822], [9.445, 10.368, 12.655], [10.258, 0.478, 16.359], [2.417, 3.572, 15.385], [1.508, 5.186, 14.853], [3.092, 1.804, 17.819], [0.132, 1.367, 13.196], [9.159, 8.837, 14.843], [3.539, 2.403, 12.798], [1.69, 3.198, 17.322]]}, "structure_after_r2SCAN": {"cell_angstrom": [10.5, 10.5, 29.0], "elements": "O O O O O O O O O O Si O O Si O Si O Si Si Si O O Si O Si Si O O O O O O O O O Si Si Si Si O O O O Si Si Si Si O O O O O O Si O Si Si Si O Si Si O O O Si O O O O O O O Hf O O Hf O O O Hf Hf O Hf O Hf Hf Hf Hf O Hf O O Hf O O O Hf Hf Hf O O O O O O O O O O O O Hf Hf O Hf Hf O O O Hf O O Hf O O O O O Hf O O O O O O Hf O O Hf O O O O Hf O O O Zr Ga O O O O O Zr O O O Ga O Ga O Zr Ga O Zr", "tags": "0000001010011001100101110011100000010111111100110101001010111010101111111112112222111122112121221122222111122212112212111111212121221221221122221111111111111111111111", "positions_angstrom": [[5.554, 1.892, 6.345], [6.562, 4.452, 5.837], [10.26, 9.547, 7.782], [0.335, 1.472, 8.901], [4.855, 10.169, 7.71], [3.696, 0.195, 5.369], [8.95, 5.626, 11.804], [0.95, 10.071, 5.456], [1.112, 8.246, 12.422], [6.982, 8.707, 7.81], [5.445, 3.518, 6.639], [6.725, 4.534, 17.669], [5.769, 9.614, 10.011], [2.313, 3.588, 6.273], [0.058, 5.784, 8.048], [3.591, 7.078, 9.74], [10.228, 3.139, 12.217], [0.138, 5.9, 6.434], [1.889, 1.726, 8.505], [6.873, 3.096, 11.304], [4.656, 7.613, 8.615], [2.852, 8.363, 10.368], [10.416, 5.796, 17.782], [7.688, 3.722, 10.03], [2.177, 0.62, 5.829], [10.296, 10.442, 9.111], [0.689, 5.362, 13.111], [1.582, 0.824, 12.045], [0.589, 4.75, 10.453], [8.821, 9.131, 5.752], [3.919, 3.954, 6.181], [5.776, 3.847, 8.229], [0.394, 7.495, 6.084], [2.238, 0.575, 7.437], [6.264, 9.827, 5.569], [5.717, 0.34, 11.064], [7.304, 8.705, 6.197], [2.997, 1.428, 11.542], [0.918, 5.918, 9.398], [8.806, 0.44, 14.957], [8.846, 10.525, 9.884], [6.334, 5.891, 9.948], [3.028, 9.341, 13.76], [1.702, 8.45, 13.935], [7.601, 5.665, 6.279], [6.919, 4.729, 9.033], [8.408, 9.82, 11.288], [4.226, 0.329, 11.66], [7.612, 5.646, 7.902], [2.516, 6.069, 9.053], [9.173, 5.46, 5.833], [5.031, 3.637, 15.583], [2.057, 3.175, 7.82], [10.387, 9.056, 6.24], [0.771, 9.793, 10.193], [5.102, 0.3, 6.225], [5.648, 5.816, 11.386], [5.566, 8.991, 8.575], [0.462, 7.28, 10.12], [1.309, 8.442, 10.846], [10.361, 4.726, 11.919], [7.103, 7.134, 5.742], [6.014, 1.885, 10.652], [1.957, 2.213, 5.406], [8.18, 7.013, 12.126], [1.336, 4.87, 5.923], [8.385, 8.21, 11.047], [6.541, 6.799, 12.305], [7.741, 2.872, 12.612], [0.536, 9.339, 14.702], [2.782, 1.744, 9.914], [7.033, 10.418, 11.906], [4.943, 3.574, 17.746], [8.507, 10.3, 19.123], [6.728, 9.908, 17.282], [1.449, 7.802, 21.554], [6.469, 9.534, 14.366], [8.423, 2.344, 19.287], [8.448, 6.436, 23.03], [10.199, 5.136, 22.659], [4.951, 2.552, 21.557], [4.951, 6.433, 23.026], [8.309, 3.32, 17.47], [8.562, 8.385, 15.844], [10.255, 0.969, 19.008], [6.734, 3.724, 14.225], [6.697, 10.385, 22.656], [6.702, 5.14, 22.657], [4.918, 8.038, 15.687], [6.659, 0.764, 18.98], [6.697, 8.913, 21.264], [5.011, 7.513, 19.325], [1.448, 2.551, 21.558], [9.034, 5.088, 18.215], [1.448, 9.242, 23.079], [8.447, 1.183, 23.033], [6.666, 6.153, 18.972], [8.48, 8.693, 17.826], [10.197, 10.387, 22.657], [3.2, 3.662, 21.272], [10.199, 3.663, 21.271], [8.446, 9.242, 23.076], [4.952, 3.993, 23.083], [3.12, 7.423, 17.505], [4.934, 10.224, 19.115], [1.698, 7.63, 19.521], [7.966, 2.889, 15.487], [4.945, 1.183, 23.029], [10.199, 8.912, 21.267], [3.199, 8.914, 21.267], [0.988, 1.558, 14.781], [8.448, 7.801, 21.552], [1.508, 8.711, 17.936], [4.931, 5.027, 19.255], [4.948, 7.801, 21.552], [3.2, 5.136, 22.659], [1.485, 2.342, 19.226], [1.45, 6.432, 23.027], [3.1, 9.901, 17.464], [3.126, 6.113, 18.999], [4.585, 0.52, 15.591], [10.194, 2.191, 17.242], [4.809, 8.696, 17.655], [6.928, 5.616, 14.715], [8.45, 3.994, 23.083], [1.158, 5.177, 18.656], [10.196, 6.384, 21.071], [6.597, 1.951, 17.329], [8.449, 2.55, 21.558], [4.92, 2.253, 19.355], [1.448, 3.99, 23.086], [3.191, 1.135, 21.072], [1.945, 7.104, 14.778], [3.199, 6.386, 21.072], [10.194, 1.134, 21.073], [3.185, 0.89, 18.905], [4.948, 9.241, 23.08], [6.696, 1.135, 21.072], [6.725, 0.806, 15.436], [8.177, 7.55, 19.42], [1.446, 1.182, 23.031], [6.7, 6.385, 21.069], [6.702, 3.664, 21.269], [3.197, 10.388, 22.657], [1.414, 10.292, 19.278], [10.319, 7.406, 17.643], [5.782, 1.902, 14.017], [6.866, 7.5, 15.186], [4.579, 9.468, 14.576], [4.162, 6.322, 11.09], [5.803, 4.276, 11.942], [10.32, 10.024, 17.354], [0.315, 5.064, 16.331], [6.741, 7.335, 17.319], [3.744, 2.301, 14.755], [8.529, 7.625, 13.57], [3.259, 4.664, 17.55], [9.448, 10.177, 12.5], [10.38, 0.71, 15.93], [2.287, 3.805, 15.256], [1.409, 5.368, 14.747], [3.24, 2.149, 17.201], [0.045, 1.411, 13.022], [9.24, 9.189, 14.253], [3.348, 2.492, 12.739], [1.647, 3.521, 17.284]]}, "run_times": ["melt and quench of 2 cells with the learned potential PET-MAD, 64 runs (166 atoms): 2,154 to 4,766 s each on 4 vCPUs (AMD EPYC, Intel Xeon).", "r²SCAN relaxation, 128 runs (166 atoms): 99 to 749 s each on 16 vCPUs (AMD EPYC, Intel Xeon).", "HSE06 single point, 4 runs (166 atoms): 464 to 892 s each on 16 vCPUs (AMD EPYC, Intel Xeon)."]}